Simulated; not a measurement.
{"material": "amorphous Ge₂₁Se₄₂S₃₇", "family": "infrared chalcogenide glasses", "design": {"base": "Se", "second": "Ge", "second_percent": 21, "third": "S", "third_percent": 37, "fourth": null, "fourth_percent": 0}, "nominal_atomic_percent": {"Ge": 21.0, "S": 37.0, "Se": 42.0}, "method": "One cell of this glass, which learned potentials quenched from the melt and DFT then relaxed. One cell's values scatter about the glass's. The melts were cooled under a load, which was chosen to bring six trial glasses near their measured densities. So fast a quench leaves more disorder than a real glass has, and the composition may really crystallise or unmix. VASP then calculated the cells in r²SCAN+rVV10 at one k-point, without spin. A cell counts as relaxed if no force is over 0.15 eV/Å. A learned potential proposes how the ions follow a strain or a field, and directions in which it slides are pinned. That can leave one cell's modulus a fifth too high. The moduli are Voigt's averages, an upper bound. Neighbours are counted within 0.4 Å of the sum of their covalent radii but not across four-membered rings, and their means are over the atoms. The mean bond length averages each kind of bond's median. The formation energy is from the elements' crystals and molecules, whose runs had their own cutoff and k-meshes, with no correction. The electrons' responses are plain r²SCAN's. The spectrum is of independent electrons on a finer mesh, with the empty bands raised by HSE06's shift. Tauc's line is fitted where α is 100,000 to 400,000 per cm. The index is at 1550 nm, from that spectrum alone. The index leaves out the defects' absorption, below the Tauc gap or under 0.25 eV in r²SCAN. A nearly gapless cell's index can be a fifth from the others'.", "check_against_measurements": {"summary": "Against measurements on chalcogenide films and glasses, this method's mean error, and its root-mean-square error in a change, were: density 3% low and 4% (32 cases, and 1 with no value); Young's modulus 14% low and 20% (32 cases); index 7% high and 11% (18 cases); dielectric constant κ 4% high and 24% (8 cases, and 2 with no value); Tauc gap 22% low and 29% (27 cases). Over amorphous materials of all sorts, they were 1% high and 2% for 50 bond lengths, and 1% high and 13% for 53 coordination numbers. Between like materials the Tauc gap did no better than predicting no change. There were too few cases to judge dielectric constant κ. No formation energy or thermal conductivity was compared.", "properties": {"density": {"bar": "met", "least_change_taken_as_resolved": "10%"}, "Young's modulus": {"bar": "missed, with an error in a change of 20%, against a bar of 13% and 44% for predicting no change", "least_change_taken_as_resolved": "22%"}, "refractive index": {"bar": "missed, with an error in a change of 11%, against a bar of 3.5% and 22% for predicting no change", "least_change_taken_as_resolved": "13%"}, "mean bond length": {"bar": "missed, with an error in a change of 2.7% among films, against a bar of 2% and 22% for predicting no change", "least_change_taken_as_resolved": "4%"}, "mean coordination number": {"bar": "missed, with an error in a change of 13% (15% among films), against a bar of 10% and 69% for predicting no change", "least_change_taken_as_resolved": "17%"}}, "failed": {"Tauc gap, between like materials": "an error in a change of 29%, against a bar of 9% and 24% for predicting no change"}}, "atoms_in_the_cell": {"Ge": 21, "S": 37, "Se": 42}, "density_g_per_cm3": 3.411, "youngs_modulus_gpa": 10.162, "mean_coordination": 2.42, "mean_bond_length_angstrom": 2.289, "formation_energy_ev_per_atom": -0.121, "static_dielectric_constant": 6.445, "refractive_index": 2.255, "tauc_gap_ev": 2.099, "bulk_modulus_gpa": 8.736, "shear_modulus_gpa": 3.89, "electronic_dielectric_constant": 5.13, "hse06_gap_between_levels_at_gamma_ev": 2.438, "failures": [], "structure_from_the_learned_potential": {"cubic_cell_side_angstrom": 14.319, "positions_angstrom": {"Ge": [[12.986, 13.131, 6.122], [6.989, 3.265, 14.145], [5.067, 0.216, 11.064], [0.574, 10.713, 7.373], [13.119, 5.637, 8.546], [0.692, 0.871, 1.662], [7.616, 12.054, 8.257], [12.952, 5.448, 2.994], [4.488, 3.264, 9.15], [11.202, 4.636, 5.976], [4.547, 13.275, 4.174], [0.047, 14.239, 13.17], [2.893, 1.82, 4.299], [10.268, 13.272, 8.024], [1.367, 4.99, 3.966], [2.553, 7.948, 14.13], [13.504, 7.847, 0.25], [3.149, 9.316, 5.553], [5.639, 6.027, 8.826], [5.239, 10.273, 14.283], [7.759, 8.67, 9.169]], "S": [[7.115, 10.216, 13.022], [4.48, 7.911, 8.807], [8.229, 5.406, 1.959], [13.874, 9.691, 9.091], [10.146, 3.412, 12.85], [7.7, 6.638, 8.233], [1.021, 8.479, 1.338], [2.799, 7.163, 6.019], [5.48, 4.914, 0.086], [2.706, 1.768, 2.075], [8.034, 10.016, 7.408], [11.415, 11.725, 6.867], [2.317, 2.686, 8.976], [1.993, 5.921, 13.39], [8.263, 8.819, 14.043], [2.722, 14.097, 5.174], [13.319, 12.781, 10.381], [12.433, 9.651, 13.774], [5.047, 4.487, 7.355], [14.117, 9.904, 5.429], [1.484, 3.187, 5.33], [8.15, 7.067, 13.042], [10.712, 1.456, 12.729], [11.592, 0.663, 8.482], [5.95, 1.275, 14.305], [0.395, 4.446, 2.02], [4.965, 12.332, 10.507], [13.188, 4.206, 6.872], [4.993, 2.4, 4.789], [5.813, 11.793, 1.472], [13.435, 0.733, 3.266], [5.391, 12.296, 8.515], [0.421, 12.937, 7.47], [8.42, 3.41, 1.589], [14.14, 6.474, 4.571], [0.905, 13.209, 0.65], [9.514, 9.041, 10.533]], "Se": [[11.976, 4.383, 10.223], [1.314, 4.047, 10.348], [13.464, 12.867, 3.787], [12.163, 1.018, 6.372], [9.627, 12.607, 2.739], [5.272, 9.579, 4.529], [9.85, 7.145, 11.55], [8.339, 13.702, 6.712], [3.748, 12.233, 2.213], [5.125, 4.819, 10.83], [9.915, 4.79, 9.163], [5.908, 11.673, 5.314], [11.988, 7.658, 7.851], [4.973, 4.351, 2.127], [10.874, 6.991, 5.878], [5.707, 1.269, 9.021], [10.492, 10.435, 2.456], [0.406, 11.053, 10.596], [9.574, 3.449, 7.23], [6.634, 5.552, 3.444], [1.438, 0.007, 11.231], [3.329, 11.21, 13.228], [14.134, 2.076, 14.135], [2.888, 10.397, 7.636], [10.925, 0.607, 0.435], [5.716, 8.818, 10.416], [14.266, 6.495, 12.731], [11.338, 3.855, 3.748], [12.518, 10.834, 1.331], [11.77, 6.888, 1.562], [4.634, 8.177, 0.919], [9.035, 13.395, 0.642], [3.252, 1.092, 12.338], [1.025, 6.099, 9.228], [9.185, 12.487, 9.998], [6.829, 0.088, 12.689], [3.437, 6.19, 4.091], [8.091, 3.626, 12.069], [2.688, 9.239, 12.139], [12.438, 13.057, 12.396], [1.561, 10.415, 4.164], [6.045, 0.782, 3.718]]}}, "structure_relaxed_by_dft": {"cubic_cell_side_angstrom": 14.318, "positions_angstrom": {"Ge": [[12.978, 13.149, 6.117], [6.966, 3.261, 14.119], [5.048, 0.168, 11.104], [0.53, 10.702, 7.404], [13.202, 5.652, 8.6], [0.682, 0.89, 1.636], [7.582, 12.045, 8.213], [12.941, 5.453, 3.004], [4.496, 3.25, 9.172], [11.27, 4.631, 6.022], [4.506, 13.298, 4.142], [0.025, 14.224, 13.141], [2.886, 1.85, 4.248], [10.255, 13.255, 8.017], [1.373, 5.008, 3.929], [2.57, 7.944, 14.14], [13.535, 7.815, 0.282], [3.069, 9.311, 5.557], [5.665, 6.01, 8.82], [5.245, 10.267, 14.277], [7.773, 8.67, 9.158]], "S": [[7.143, 10.206, 13.034], [4.509, 7.914, 8.796], [8.198, 5.4, 1.908], [13.866, 9.692, 9.165], [10.154, 3.386, 12.85], [7.743, 6.621, 8.252], [1.044, 8.467, 1.374], [2.787, 7.134, 6.01], [5.451, 4.924, 0.019], [2.7, 1.803, 2.022], [7.996, 9.998, 7.364], [11.415, 11.715, 6.825], [2.313, 2.72, 9.012], [2.018, 5.899, 13.418], [8.258, 8.796, 14.061], [2.657, 14.105, 5.1], [13.294, 12.794, 10.369], [12.522, 9.656, 13.762], [5.118, 4.43, 7.358], [14.065, 9.898, 5.451], [1.487, 3.205, 5.306], [8.103, 7.058, 13.039], [10.745, 1.444, 12.683], [11.576, 0.663, 8.48], [5.903, 1.275, 14.31], [0.367, 4.437, 1.998], [4.998, 12.275, 10.521], [13.248, 4.182, 6.945], [4.985, 2.421, 4.764], [5.839, 11.792, 1.469], [13.432, 0.769, 3.265], [5.361, 12.256, 8.519], [0.41, 12.941, 7.481], [8.423, 3.397, 1.548], [14.141, 6.469, 4.592], [0.878, 13.206, 0.65], [9.528, 9.026, 10.546]], "Se": [[12.042, 4.418, 10.294], [1.403, 4.107, 10.425], [13.398, 12.911, 3.77], [12.12, 1.026, 6.365], [9.622, 12.586, 2.71], [5.172, 9.613, 4.5], [9.812, 7.111, 11.56], [8.349, 13.703, 6.675], [3.766, 12.306, 2.13], [5.113, 4.838, 10.839], [9.983, 4.814, 9.199], [5.829, 11.691, 5.316], [12.086, 7.661, 7.888], [4.894, 4.385, 2.061], [10.893, 6.969, 5.96], [5.723, 1.253, 9.077], [10.48, 10.42, 2.372], [0.428, 11.119, 10.602], [9.644, 3.444, 7.278], [6.604, 5.523, 3.387], [1.423, 14.317, 11.2], [3.331, 11.208, 13.223], [14.103, 2.075, 14.103], [2.852, 10.385, 7.647], [10.97, 0.622, 0.404], [5.741, 8.793, 10.425], [14.292, 6.468, 12.75], [11.327, 3.868, 3.773], [12.566, 10.822, 1.315], [11.758, 6.91, 1.592], [4.649, 8.18, 0.944], [9.02, 13.479, 0.664], [3.232, 1.056, 12.391], [1.116, 6.142, 9.268], [9.136, 12.452, 9.981], [6.807, 0.057, 12.723], [3.447, 6.209, 4.066], [8.103, 3.592, 12.041], [2.701, 9.226, 12.139], [12.41, 13.045, 12.38], [1.492, 10.421, 4.171], [6.051, 0.778, 3.737]]}}, "run_times": ["melt and quench on a learned NEP in LAMMPS, and an anneal on PET-MAD-S 1.6, 6 runs (100 atoms): 979 to 1,046 s each on 4 vCPUs (AMD EPYC).", "r²SCAN+rVV10 relaxation in VASP, 6 runs (100 atoms): 291 to 3,362 s each on 16 vCPUs (AMD EPYC, Intel Xeon).", "r²SCAN response to a field in VASP, 4 runs (100 atoms): 950 to 3,605 s each on 16 vCPUs (AMD EPYC, Intel Xeon).", "r²SCAN+rVV10 force constants in VASP, 4 runs (100 atoms): 638 to 1,057 s each on 16 vCPUs (AMD EPYC).", "r²SCAN+rVV10 elastic constants in VASP, 6 runs (100 atoms): 756 to 1,438 s each on 16 vCPUs (AMD EPYC, Intel Xeon).", "HSE06 levels in VASP, 4 runs (100 atoms): 134 to 178 s each on 16 vCPUs (Intel Xeon).", "r²SCAN optical spectrum in VASP, 4 runs (100 atoms): 353 to 997 s each on 16 vCPUs (AMD EPYC, Intel Xeon)."]}